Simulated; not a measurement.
{"series": "AlN with 16 X on cation sites, in a cell of 48 formula units, as a film at +3% strain", "what_changes": "the element X", "about": "These values are gathered from the members' own records, and the series may have further members that aren't given here. A pair of members is compared in the methods that have both. The methods disagree on it if two put it in opposite orders, each by more than any stated margin, and it's otherwise too close to tell if one is within that margin. Signs are counted likewise. A percentage is null where the mean size is within the margin. Agreement between methods doesn't show that they're right.", "quantities": [{"quantity": "the wurtzite phase's gap, in eV", "methods_and_checks": ["DFT, from structures that the learned potential PET-MAD proposed. Each semilocal functional has its own relaxations, and any other method is a single point on those of r²SCAN+rVV10. A film is a bulk cell, strained from its own composition's stress-free wurtzite phase. The gap counts a defect's level. The nearest checks against measurements follow. The HSE06 gap, against AlScN, AlBN, AlYN and ZnMgO films: 12% off on 13 values (mark 10%); the changes are 39% off; 7 of 8 go the right way. This missed our marks."], "members": [{"member": "Sc", "r²SCAN+rVV10": 2.87, "r²SCAN": 2.97, "PBEsol": 2.3, "LDA": 2.17, "HSE06": 3.73}, {"member": "Y", "r²SCAN+rVV10": 2.91, "r²SCAN": 2.95, "PBEsol": 2.43, "LDA": 2.4, "HSE06": 3.67}, {"member": "Gd", "r²SCAN+rVV10": 2.68, "r²SCAN": 2.72, "PBEsol": 2.28, "LDA": 2.24, "HSE06": 3.44}, {"member": "La", "r²SCAN+rVV10": 2.07, "r²SCAN": 2.14, "PBEsol": 1.66, "LDA": 1.68, "HSE06": 2.83}, {"member": "Lu", "r²SCAN+rVV10": 3.12, "r²SCAN": 3.16, "PBEsol": 2.56, "LDA": 2.55, "HSE06": 3.87}, {"member": "In", "r²SCAN+rVV10": 2.17, "r²SCAN": 2.18, "PBEsol": 1.7, "LDA": 1.87, "HSE06": 2.92}], "agreement": {"margin": 0.03, "all methods": {"on_each_member's_sign": {"agree": 6, "disagree": 0}, "on_each_pair's_order": {"agree": 13, "disagree": 2}}, "r²SCAN against r²SCAN+rVV10": {"on_each_member's_sign": {"agree": 6, "disagree": 0}, "on_each_pair's_order": {"agree": 14, "disagree": 0, "too_close_to_tell": 1}, "mean_difference": 0.05, "mean_absolute_difference_as_percent_of_the_mean_size": 1.9, "mean_absolute_difference_in_changes_between_members_as_percent_of_their_mean_size": 7.0}, "PBEsol against r²SCAN+rVV10": {"on_each_member's_sign": {"agree": 6, "disagree": 0}, "on_each_pair's_order": {"agree": 14, "disagree": 0, "too_close_to_tell": 1}, "mean_difference": -0.482, "mean_absolute_difference_as_percent_of_the_mean_size": 18.3, "mean_absolute_difference_in_changes_between_members_as_percent_of_their_mean_size": 17.1}, "LDA against r²SCAN+rVV10": {"on_each_member's_sign": {"agree": 6, "disagree": 0}, "on_each_pair's_order": {"agree": 14, "disagree": 1}, "mean_difference": -0.485, "mean_absolute_difference_as_percent_of_the_mean_size": 18.4, "mean_absolute_difference_in_changes_between_members_as_percent_of_their_mean_size": 34.1}, "HSE06 against r²SCAN+rVV10": {"on_each_member's_sign": {"agree": 6, "disagree": 0}, "on_each_pair's_order": {"agree": 14, "disagree": 1}, "mean_difference": 0.773, "mean_absolute_difference_as_percent_of_the_mean_size": 29.3, "mean_absolute_difference_in_changes_between_members_as_percent_of_their_mean_size": 7.6}}}, {"quantity": "the barrier to uniform reversal by the layered hexagonal structure, in meV per formula unit", "methods_and_checks": ["DFT, from structures that the learned potential PET-MAD proposed. Each semilocal functional has its own relaxations, and any other method is a single point on those of r²SCAN+rVV10. A film is a bulk cell, strained from its own composition's stress-free wurtzite phase. A barrier is its top over the starting state, so it leaves out the larger climb from any lower structure on the way. Barriers have no measured values. The nearest checks against measurements follow, for r²SCAN+rVV10. The steepest slope of a uniform reversal's energy against its polarisation, in stress-free cells, against alloy films' coercive fields: 4.0 times as large on 9 values (mark 50%). This missed our marks. In clamped AlScN it's 6 times. Films switch by nuclei and moving walls. That slope's relative changes, against those of coercive fields: the changes are 39% off; 12 of 14 go the right way. This met our marks."], "members": [{"member": "Sc", "r²SCAN+rVV10": 65.2, "r²SCAN": 76.2, "PBEsol": 34.0, "LDA": 24.6, "HSE06": 65.4}, {"member": "Y", "r²SCAN+rVV10": 192.4, "r²SCAN": 197.5, "PBEsol": 155.0, "LDA": 158.0, "HSE06": 186.8}, {"member": "Gd", "r²SCAN+rVV10": 235.9, "r²SCAN": 236.7, "PBEsol": 201.2, "LDA": 207.2, "HSE06": 235.1}, {"member": "La", "note": "No value, as the reversed state had 1 of its 24 columns turn back."}, {"member": "Lu", "r²SCAN+rVV10": 154.6, "r²SCAN": 163.9, "PBEsol": 121.9, "LDA": 119.1, "HSE06": 171.3}, {"member": "In", "r²SCAN+rVV10": 333.5, "r²SCAN": 339.2, "PBEsol": 308.7, "LDA": 317.9, "HSE06": 334.6}], "agreement": {"margin": 2.0, "all methods": {"on_each_member's_sign": {"agree": 5, "disagree": 0}, "on_each_pair's_order": {"agree": 10, "disagree": 0}}, "r²SCAN against r²SCAN+rVV10": {"on_each_member's_sign": {"agree": 5, "disagree": 0}, "on_each_pair's_order": {"agree": 10, "disagree": 0}, "mean_difference": 6.38, "mean_absolute_difference_as_percent_of_the_mean_size": 3.2, "mean_absolute_difference_in_changes_between_members_as_percent_of_their_mean_size": 4.0}, "PBEsol against r²SCAN+rVV10": {"on_each_member's_sign": {"agree": 5, "disagree": 0}, "on_each_pair's_order": {"agree": 10, "disagree": 0}, "mean_difference": -32.2, "mean_absolute_difference_as_percent_of_the_mean_size": 16.4, "mean_absolute_difference_in_changes_between_members_as_percent_of_their_mean_size": 4.6}, "LDA against r²SCAN+rVV10": {"on_each_member's_sign": {"agree": 5, "disagree": 0}, "on_each_pair's_order": {"agree": 10, "disagree": 0}, "mean_difference": -31.0, "mean_absolute_difference_as_percent_of_the_mean_size": 15.8, "mean_absolute_difference_in_changes_between_members_as_percent_of_their_mean_size": 9.2}, "HSE06 against r²SCAN+rVV10": {"on_each_member's_sign": {"agree": 5, "disagree": 0}, "on_each_pair's_order": {"agree": 10, "disagree": 0}, "mean_difference": 2.32, "mean_absolute_difference_as_percent_of_the_mean_size": 2.5, "mean_absolute_difference_in_changes_between_members_as_percent_of_their_mean_size": 7.5}}}, {"quantity": "the barrier on the lowest free path found, in meV per formula unit", "methods_and_checks": ["DFT, from structures that the learned potential PET-MAD proposed. Each semilocal functional has its own relaxations, and any other method is a single point on those of r²SCAN+rVV10. A film is a bulk cell, strained from its own composition's stress-free wurtzite phase. A barrier is its top over the starting state, so it leaves out the larger climb from any lower structure on the way. On a free path the rows of atoms needn't reverse in step, so its barrier depends on the cell's size. The main method is r²SCAN+rVV10. The other methods have only the saddle that is highest in the main one. Barriers have no measured values. The nearest checks against measurements follow, for r²SCAN+rVV10. The steepest slope of a uniform reversal's energy against its polarisation, in stress-free cells, against alloy films' coercive fields: 4.0 times as large on 9 values (mark 50%). This missed our marks. In clamped AlScN it's 6 times. Films switch by nuclei and moving walls. That slope's relative changes, against those of coercive fields: the changes are 39% off; 12 of 14 go the right way. This met our marks."], "members": [{"member": "Sc", "r²SCAN+rVV10": 39.9, "r²SCAN": 41.0, "PBEsol": 31.0, "LDA": 24.3, "HSE06": 38.5}, {"member": "Y", "r²SCAN+rVV10": 30.5, "r²SCAN": 27.8, "PBEsol": 29.3, "LDA": 30.9, "HSE06": 26.8}, {"member": "Gd", "r²SCAN+rVV10": 32.4, "r²SCAN": 27.9, "PBEsol": 34.0, "LDA": 36.9, "HSE06": 25.2}, {"member": "La", "note": "No value, for a reason that its own record gives."}, {"member": "Lu", "r²SCAN+rVV10": 43.1, "r²SCAN": 40.4, "PBEsol": 41.5, "LDA": 43.9, "HSE06": 37.5}, {"member": "In", "r²SCAN+rVV10": 82.2, "r²SCAN": 79.1, "PBEsol": 78.7, "LDA": 82.6, "HSE06": 79.1}], "agreement": {"margin": 2.0, "all methods": {"on_each_member's_sign": {"agree": 5, "disagree": 0}, "on_each_pair's_order": {"agree": 6, "disagree": 2, "too_close_to_tell": 2}}, "r²SCAN against r²SCAN+rVV10": {"on_each_member's_sign": {"agree": 5, "disagree": 0}, "on_each_pair's_order": {"agree": 8, "disagree": 0, "too_close_to_tell": 2}, "mean_difference": -2.38, "mean_absolute_difference_as_percent_of_the_mean_size": 6.2, "mean_absolute_difference_in_changes_between_members_as_percent_of_their_mean_size": 10.2}, "PBEsol against r²SCAN+rVV10": {"on_each_member's_sign": {"agree": 5, "disagree": 0}, "on_each_pair's_order": {"agree": 7, "disagree": 1, "too_close_to_tell": 2}, "mean_difference": -2.72, "mean_absolute_difference_as_percent_of_the_mean_size": 7.4, "mean_absolute_difference_in_changes_between_members_as_percent_of_their_mean_size": 20.4}, "LDA against r²SCAN+rVV10": {"on_each_member's_sign": {"agree": 5, "disagree": 0}, "on_each_pair's_order": {"agree": 7, "disagree": 2, "too_close_to_tell": 1}, "mean_difference": -1.9, "mean_absolute_difference_as_percent_of_the_mean_size": 9.5, "mean_absolute_difference_in_changes_between_members_as_percent_of_their_mean_size": 35.6}, "HSE06 against r²SCAN+rVV10": {"on_each_member's_sign": {"agree": 5, "disagree": 0}, "on_each_pair's_order": {"agree": 8, "disagree": 0, "too_close_to_tell": 2}, "mean_difference": -4.2, "mean_absolute_difference_as_percent_of_the_mean_size": 9.2, "mean_absolute_difference_in_changes_between_members_as_percent_of_their_mean_size": 12.4}}}, {"quantity": "the polarisation that reverses by the layered hexagonal structure, in μC/cm²", "methods_and_checks": ["DFT, from structures that the learned potential PET-MAD proposed. Each semilocal functional has its own relaxations, and any other method is a single point on those of r²SCAN+rVV10. A film is a bulk cell, strained from its own composition's stress-free wurtzite phase. The nearest checks against measurements follow, for r²SCAN+rVV10. The polarisation, against the remanent one of AlScN, AlBN, AlYN, AlGdN, GaScN and ZnMgO films: 7% off on 15 values (mark 10%); the changes are 37% off; 6 of 6 go the right way. This met our marks."], "members": [{"member": "Sc", "r²SCAN+rVV10": 85.9, "r²SCAN": 88.4, "PBEsol": 79.5, "LDA": 76.9}, {"member": "Y", "r²SCAN+rVV10": 88.5, "r²SCAN": 89.1, "PBEsol": 85.9, "LDA": 86.6}, {"member": "Gd", "r²SCAN+rVV10": 92.6, "r²SCAN": 92.8, "PBEsol": 90.4, "LDA": 91.4}, {"member": "La", "note": "No value, as the reversed state had 1 of its 24 columns turn back."}, {"member": "Lu", "r²SCAN+rVV10": 90.0, "r²SCAN": 90.8, "PBEsol": 87.4, "LDA": 87.8}, {"member": "In", "r²SCAN+rVV10": 112.5, "r²SCAN": 112.4, "PBEsol": 112.2, "LDA": 114.0}], "agreement": {"margin": 0.3, "all methods": {"on_each_member's_sign": {"agree": 5, "disagree": 0}, "on_each_pair's_order": {"agree": 10, "disagree": 0}}, "r²SCAN against r²SCAN+rVV10": {"on_each_member's_sign": {"agree": 5, "disagree": 0}, "on_each_pair's_order": {"agree": 10, "disagree": 0}, "mean_difference": 0.8, "mean_absolute_difference_as_percent_of_the_mean_size": 0.9, "mean_absolute_difference_in_changes_between_members_as_percent_of_their_mean_size": 10.1}, "PBEsol against r²SCAN+rVV10": {"on_each_member's_sign": {"agree": 5, "disagree": 0}, "on_each_pair's_order": {"agree": 10, "disagree": 0}, "mean_difference": -2.82, "mean_absolute_difference_as_percent_of_the_mean_size": 3.0, "mean_absolute_difference_in_changes_between_members_as_percent_of_their_mean_size": 22.0}, "LDA against r²SCAN+rVV10": {"on_each_member's_sign": {"agree": 5, "disagree": 0}, "on_each_pair's_order": {"agree": 10, "disagree": 0}, "mean_difference": -2.56, "mean_absolute_difference_as_percent_of_the_mean_size": 3.4, "mean_absolute_difference_in_changes_between_members_as_percent_of_their_mean_size": 38.4}}}]}